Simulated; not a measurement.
{"formula": "KAgLa2Br8", "space_group": "P2/m", "property": "spin–orbit splittings at the band edges", "method": {"name": "r²SCAN with spin–orbit coupling", "program": "dft", "known_error": "In our tests on 11 semiconductors with no atom heavier than tellurium, r²SCAN's split-off energies were typically 5% under the measured ones (in Carrier and Wei, arXiv:cond-mat/0403409), while its gaps are usually too narrow, and its spin splittings have had only one test against measurement (Sakano et al., arXiv:1205.3005)."}, "notes": ["The bands, and so the gap, were made self-consistent with spin–orbit coupling, with no atom moved.", "The crystal has an inversion, which with time reversal keeps every level twofold, so no band's spins are split.", "The remaining notes are on the crystal's structure and ground state.", "r²SCAN+rVV10 puts Cu's and Ag's filled d levels too high, so such a compound's gap is typically 1 to 2 eV too narrow, and can close."], "values": {"r²SCAN_gap_without_the_coupling_eV": 2.97, "r²SCAN_gap_with_the_coupling_eV": 2.94, "valence_top_at": "Γ", "conduction_bottom_at": "Γ", "valence_spin_splitting_meV": 0, "valence_spin_splitting_coefficient_α_eV_Å": 0, "conduction_spin_splitting_meV": 0, "conduction_spin_splitting_coefficient_α_eV_Å": 0}, "structure": {"cell": {"a": 6.761, "b": 9.046, "c": 6.958, "beta": 93.05}, "sites": [["K", "1a", 0, 0, 0], ["Ag", "1b", 0, 0.5, 0], ["La", "2l", 0.5, 0.2574, 0.5], ["Br", "2m", 0.2628, 0, 0.6307], ["Br", "2n", 0.2545, 0.5, 0.6504], ["Br", "4o", 0.2517, 0.2767, 0.1506]], "relaxed_in": "r²SCAN+rVV10", "starting_structure": "a calculated one from the Alexandria database"}, "ground_state": {"method": "r²SCAN+rVV10", "program": "dft", "energy_above_hull_meV_per_atom": 109, "magnetic_order": "none"}, "notes_on_the_results": {"notes": ["Without the coupling, neither edge is a threefold level that lies clear of the other bands, so no split-off energy is given."]}, "run_times": {"this_property": ["r²SCAN single point, 2 runs (12 atoms): 11 s (24 k-points) and 24 s (96 k-points) on 4 vCPUs (Intel Xeon).", "r²SCAN single point with band energies (12 atoms, 24 k-points, bands at 80 k-points): 11 s on 16 vCPUs (Intel Xeon).", "r²SCAN single point with band energies (12 atoms, 24 k-points, bands at 20 k-points): 30 s on 4 vCPUs (Intel Xeon).", "r²SCAN+SOC single point with band energies (12 atoms, 24 k-points, with a search for the band edges over many further k-points): 36 s on 16 vCPUs (Intel Xeon).", "Together these used 17 vCPU-minutes."]}}